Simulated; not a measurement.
{"film": "amorphous InGaZnO₄ (cooled at 270 K/ps)", "defect": "one added H", "method": "Plane-wave PAW DFT in VASP 6.6.1, with the potentials In_d, Ga_d_GW, Zn, O and H, at 450 eV, in a periodic amorphous cell of about 72 metal atoms, made self-consistent at the one k-point (¼, ¼, ¼). Each run begins with a rough one in PBEsol, which in a charged cell gives a BRMIX warning, as it starts from neutral atoms. Every run is a single point at a structure that r²SCAN relaxed in our DFT code, in a cell that a learned potential had quenched. A defect's structure is a minimum from a search about one site. It needn't be the lowest there, nor its charge the stable one. The cell has one defect for about 100 O, and a uniform background cancels any charge. Its O are matched to the perfect film's by the least movement, which also names any vacant site, and a distance from the defect is from the nearest of that site and its H. r²SCAN and LAK are meta-GGAs, and HSE06 is a screened hybrid. A quadrupole coupling, as NMR sees it, is C_Q = eQV_zz/h, where V_zz is the largest principal value in size of the electric field gradient at the nucleus, with the atoms at rest and no spin. η is that tensor's asymmetry, from 0 to 1, and near 1 the sign of C_Q means little. Q is 2.85783 for ²H, −25.58 for ¹⁷O, 772 for ¹¹⁵In, 107 for ⁷¹Ga and 122 for ⁶⁷Zn, in mb (Pyykkö, Mol. Phys. 116, 1328, 2018), the last good to 8%. The cores are frozen, so their polarisation is left out. The atoms described are any H, any hydroxyl's O, the nearest metal to any H on metal and, where electrons are trapped, the nearby metal or pair of metals whose spheres gain most s electrons in r²SCAN. Beside an H, those must also match the metals that hold the electrons in our DFT code. If that leaves no O or no metal, the most changed one is added, which is that within 4 Å whose 1s level the defect moves most, up or down. In, Ga and Zn count as bonded to O within 2.65, 2.35 and 2.5 Å, and to H within 2.45, 2.2 and 2.25, and H to O within 1.3.", "film's_making": "The film is modelled by 8 cubic, periodic and stoichiometric cells of 168 atoms, with no surface and no hydrogen of their own. A learned potential cooled each from a melt, at 270 K/ps from 1,900 to 700 K, at no pressure. r²SCAN relaxed the cells to zero pressure, though a cube keeps a shear stress of about 1 GPa, and aged them: it put a vacancy (neutral, and +2) or a proton at each O, or a hydride beside each metal atom, relaxed, undid that and relaxed again, and kept any form that was over 0.04 eV lower with no O–O or metal–metal bond. A wider search can still find lower ones. A sputtered or ALD film isn't made so, and its structure may differ.", "known_errors": "Against PySCF's r²SCAN with all electrons in 11 small molecules, the gradients at In, Ga and Zn were on average 10 to 12% too small with the usual potentials, and 2 to 4% with semicore ones, which free the next s and p shells. With either they were about 4% too small at O, and 3% too large at H. In four cells of amorphous InGaZnO₄, semicore potentials raised In's by 10%, Ga's by 9% and Zn's by 4%. No value here is corrected for that. In five defects' cells with the usual potentials, a cutoff of 600 eV or four k-points moved an element's in r²SCAN by under 1% on average. No larger cell was tried, and no second code has repeated a film.", "lab_check": "Against seven measured couplings of Zn, Ga and O in crystalline oxides and hydroxides, r²SCAN's median miss was 20%, which misses our bar of 15%, LAK's 20% and HSE06's 18%. r²SCAN's were 20 to 26% too small at three Ga, 43% at the one Zn, and up to 17% too large at three O. With semicore potentials, which we tried afterwards, its median miss was 18%. We found none at In or H, or in a film.", "series": "Quadrupole couplings: added H atoms in amorphous InGaZnO₄ (cooled at 270 K/ps)", "cell": {"name": "cell 4, site 79", "atoms_with_no_defect": "In24 Ga24 Zn24 O96", "side_Å": 12.87, "film's_density_g/cm³": 5.75}, "charge": "−1", "hydrogen_is": "a hydroxyl", "atoms_within_4_Å_of_the_defect_or_described_below,_by_their_numbers_in_this_cell,_xyz_in_Å": "H 168: 0.00 0.00 0.00; O 122: -0.78 0.03 -0.70; O 99: 1.02 0.27 1.02; Ga 39: 1.24 1.80 0.15; In 4: -1.67 -1.95 -0.43; O 119: 1.35 1.45 -1.70; In 13: -2.08 1.64 -0.04; O 73: -1.09 -1.97 1.68; O 149: -0.27 2.81 0.54; Zn 68: 2.68 -0.62 0.88; O 113: 2.56 -1.35 -0.93; O 79: -2.94 0.46 1.55; In 16: -0.32 1.74 -2.93; In 9: 2.25 -0.30 -2.63; Ga 26: -2.09 -0.72 2.69; Ga 38: 0.45 -2.97 2.01; O 100: -1.59 2.83 -1.73; O 93: 2.18 -2.10 2.21; O 161: 1.12 -3.60 0.29; In 15: -3.12 -0.74 -2.57", "about_this_form": ["A wider search in r²SCAN has since found a lower form at this site and charge.", "In r²SCAN this form's highest filled level lies over the conduction edge or within 0.3 eV of it, so in a larger cell the band may take its electrons.", "Its H is bonded as at charge +1, and metals nearby trap the two further electrons. Except in Ga-rich films with no In, such forms nearly always lie over their site's form at +1 in HSE06, even with the Fermi level at the conduction edge."], "nuclei": [{"nucleus": "²H of atom 168", "is": "a hydroxyl's H", "neighbours_(and_how_many_O_each_metal_has)": "nearest O at 1.048 and 1.47 Å; its O has In at 2.17 Å (6 O), In at 2.19 Å (3 O)", "C_Q_MHz": {"r²SCAN": 0.106, "LAK": 0.1, "HSE06": 0.105}, "η": {"r²SCAN": 0.23, "LAK": 0.26, "HSE06": 0.23}}, {"nucleus": "¹⁷O of atom 122", "is": "a hydroxyl's O", "neighbours_(and_how_many_O_each_metal_has)": "In at 2.17 Å (6 O), In at 2.19 Å (3 O); H at 1.048 Å", "from_the_defect_Å": 1.05, "in_the_perfect_film": "In at 2.09 Å (6 O), In at 2.15 Å (6 O), In at 2.23 Å (6 O)", "moved_from_there_Å": 0.83, "in_the_perfect_film_in_r²SCAN": {"C_Q_MHz": 3.67, "η": 0.29}, "C_Q_MHz": {"r²SCAN": 3.46, "LAK": 3.51, "HSE06": 3.51}, "η": {"r²SCAN": 0.71, "LAK": 0.84, "HSE06": 0.73}}, {"nucleus": "¹¹⁵In of atom 4", "is": "a metal with a share of the trapped electrons", "neighbours": "O at 2.16, 2.19 and 2.19 Å; nearest metal In at 2.85 Å", "from_the_defect_Å": 2.6, "in_the_perfect_film": "O at 2.09, 2.17, 2.22, 2.25, 2.35 and 2.45 Å; nearest metal Ga at 3.01 Å", "moved_from_there_Å": 1.51, "s_electrons_gained_in_r²SCAN": 0.26, "in_the_perfect_film_in_r²SCAN": {"C_Q_MHz": 180, "η": 0.19}, "C_Q_MHz": {"r²SCAN": 261, "LAK": 260, "HSE06": 272}, "η": {"r²SCAN": 0.6, "LAK": 0.54, "HSE06": 0.57}}, {"nucleus": "¹¹⁵In of atom 15", "is": "a metal with a share of the trapped electrons", "neighbours": "O at 2.11, 2.14, 2.16 and 2.19 Å; nearest metal In at 2.85 Å", "from_the_defect_Å": 4.11, "in_the_perfect_film": "O at 2.07, 2.13, 2.15, 2.18, 2.19 and 2.62 Å; nearest metal Ga at 3.03 Å", "moved_from_there_Å": 0.23, "s_electrons_gained_in_r²SCAN": 0.08, "in_the_perfect_film_in_r²SCAN": {"C_Q_MHz": 292, "η": 0.4}, "C_Q_MHz": {"r²SCAN": 182, "LAK": 176, "HSE06": 185}, "η": {"r²SCAN": 0.25, "LAK": 0.31, "HSE06": 0.27}}], "other_atoms_within_4_Å": {"columns": "the atom (and its neighbours), its distance from the defect in Å, C_Q in MHz in the perfect film in r²SCAN, the same here in r²SCAN, LAK and HSE06, and η here in r²SCAN", "rows": ["O 99 (GaZn, was InGaZn) 1.47 4.27 4.02 3.73 4.15 0.66", "Ga 39 (4 O) 2.19 21.4 -21.8 -21.8 -23.0 0.91", "O 119 (In3Ga) 2.61 -1.63 -1.79 -1.75 -1.81 0.73", "In 13 (6 O) 2.65 -149 167 165 176 0.57", "O 73 (InGa2) 2.81 5.22 6.13 5.76 6.34 0.33", "O 149 (In3Ga) 2.87 2.58 -2.08 -2.04 -2.09 0.59", "Zn 68 (4 O) 2.89 -18.3 -12.6 -12.5 -13.1 0.65", "O 113 (InGaZn, was In2GaZn) 3.05 -1.79 5.64 5.15 5.88 0.25", "O 79 (InGaZn2) 3.35 2.52 -2.38 -2.20 -2.55 0.88", "In 16 (5 O) 3.42 151 171 170 179 0.89", "In 9 (6 O) 3.47 131 195 194 -206 0.99", "Ga 26 (4 O) 3.48 7.9 -9.2 -9.2 -9.7 0.83", "Ga 38 (5 O) 3.61 7.5 12.0 12.2 12.3 0.75", "O 100 (In3Zn) 3.68 2.24 -2.32 -2.24 -2.41 0.95", "O 93 (InGa2Zn) 3.75 -1.33 -1.75 -1.73 -1.75 0.09", "O 161 (InGa2, was In2Ga2) 3.79 5.21 4.75 4.49 4.90 0.88"]}, "run_times": ["r²SCAN ground state, with core levels and field gradients, in VASP, 2 runs (168 to 169 atoms): 585 to 773 s each on 16 vCPUs (AMD EPYC, Intel Xeon).", "LAK ground state, with core levels and field gradients, in VASP (169 atoms): 875 s on 16 vCPUs (AMD EPYC).", "HSE06 ground state, with core levels and field gradients, in VASP (169 atoms): 3,331 s on 16 vCPUs (Intel Xeon)."]}